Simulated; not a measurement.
{"material": "ZrMo₂ on Si(001)", "family": "metallic compounds on silicon and germanium", "design": {"semiconductor": "Si", "face": "(001)", "contact": "ZrMo2"}, "name": "ZrMo₂ on Si(001)", "semiconductor": "Si", "semiconductor_face": "(001)", "contact": "ZrMo2", "contact_structure": "relaxed from COD 1522745", "contact_space_group": "Fd-3m", "spin": "none, so any magnetic order is left out", "terminating_element": null, "segregated_element": null, "method": "Periodic cells of alternating semiconductor and contact, each with two interfaces and its own orientation of the contact, which takes the strain. The learned potential PET-MAD chose each cell's endings and arrangement. Our DFT code then relaxed all but the semiconductor's middle in r²SCAN (PAW, 480 eV). A barrier joins r²SCAN's Fermi level to the bulk's HSE06 band edges through the electrostatic potential in that middle, with spin–orbit coupling in the valence edge. It and the interface energy are means of the cell's two interfaces. The interface energy is against the bulk semiconductor and the strained contact, whose strain energy is the learned potential's, at the chemical potentials given, and against the pure element for any added atoms. A relaxation has settled once its forces are under 0.12 eV/Å and the next step promises under 0.03 eV, or once they are under 0.35 eV/Å and two steps have gained under 0.03 eV.", "check_against_measurements": {"summary": "This method failed its comparison with measurements on such contacts. Against published barriers of 12 compound contacts on Si and Ge, half of them sputtered nitrides and most with one reading, it was 0.30 eV off (root mean square). The difference between two contacts was 0.36 eV off, which is worse than the 0.26 eV of predicting none, and had the right sign in only 7 of 18 pairs that differ by 0.2 eV or more. Three of the nitrides, including the worst miss, had an amorphous layer at the interface, which the calculation lacks, but it fails without them too. SiGe and interface energies are unchecked. So these values are this method's, and aren't known to be a real contact's.", "properties": {}}, "notes": ["every interface is clean and at 0 K; the search lets the outer 3 to 4 Å of each crystal mix, which for a reactive metal can take up most or all of the contact, as that may be only 11 Å thick", "the search is short and can miss the lowest arrangement, and the barriers have no image lowering or band bending", "the k-mesh is shifted to leave out the zone's centre, so states at a band's very edge aren't sampled; a negative barrier means that the Fermi level lies in the band, and its size is rough", "VASP supplied the band edges' small steps from the k-mesh to the true extrema, and the spin–orbit shift"], "caution": "Some of these results are doubtful; see the notes after them.", "electron_barrier_eV": 0.31, "hole_barrier_eV": 0.81, "hse06_band_gap_eV": 1.12, "interface_energy_J_per_m2": -0.09, "values_are": "means over the cells", "cells_without_a_result": 0, "barrier_standard_error_eV": 0.1, "barrier_standard_error_is": "from the 0.14 eV by which such a contact's cells usually scatter", "chemical_potentials_against_the_elements_eV": {"Si": 0.0, "Zr": -0.2, "Mo": -0.1}, "cells": [{"contact_face": "(100)", "contact_strains_percent": [1.3, 1.3], "area_angstrom2": 59.2, "formula": "Mo24Si64Zr18", "electron_barrier_eV": 0.22, "hole_barrier_eV": 0.9, "interface_energy_J_per_m2": -0.19, "rough_electron_barriers_at_the_semiconductors_upper_and_lower_faces_from_the_field_in_its_middle_eV": [0.32, 0.12], "depth_of_the_deepest_atom_whose_bonding_differs_from_the_bulks_angstrom": 5.5, "k_mesh": [4, 4, 1], "largest_force_eV_per_angstrom": 0.081, "relaxation_settled": true, "thickest_mixed_layer_angstrom": 2.5, "contact_atoms": 42, "contact_atoms_over_3.6_angstrom_from_the_semiconductors": 22, "structure_from_the_learned_potential": {"lattice_angstrom": [[7.693, 0.0, 0.0], [0.0, 7.693, 0.0], [2.261, 0.744, 33.608]], "species": ["Mo", "Mo", "Mo", "Mo", "Zr", "Zr", "Mo", "Mo", "Mo", "Mo", "Zr", "Zr", "Si", "Si", "Si", "Si", "Si", "Zr", "Si", "Si", "Zr", "Si", "Si", "Si", "Si", "Si", "Si", "Si", "Si", "Si", "Si", "Si", "Si", "Si", "Si", "Si", "Si", "Si", "Si", "Si", "Si", "Si", "Si", "Si", "Si", "Si", "Si", "Si", "Si", "Si", "Si", "Si", "Si", "Si", "Si", "Si", "Si", "Si", "Si", "Si", "Si", "Si", "Si", "Si", "Si", "Si", "Si", "Si", "Zr", "Zr", "Si", "Si", "Si", "Si", "Si", "Si", "Si", "Si", "Si", "Si", "Zr", "Zr", "Mo", "Mo", "Mo", "Mo", "Zr", "Zr", "Mo", "Mo", "Mo", "Mo", "Zr", "Zr", "Mo", "Mo", "Mo", "Mo", "Zr", "Zr", "Mo", "Mo", "Mo", "Mo", "Zr", "Zr"], "cartesian_positions_angstrom": [[3.897, 0.861, -13.364], [0.056, 4.733, -13.35], [5.835, 2.807, -13.35], [1.967, 6.651, -13.332], [4.815, 5.637, -12.498], [1.014, 1.844, -12.427], [3.817, 2.838, -11.515], [5.853, 0.884, -11.529], [2.03, 4.674, -11.518], [0.095, 6.637, -11.336], [6.84, 3.787, -10.478], [2.948, -0.017, -10.398], [5.634, 6.436, -10.15], [0.172, 0.997, -9.877], [1.899, 2.752, -9.833], [4.768, 1.934, -9.458], [1.382, 5.577, -9.288], [3.97, 4.653, -9.072], [4.662, 7.496, -8.165], [6.671, 1.13, -7.861], [6.956, 5.884, -7.801], [1.927, 7.547, -7.743], [1.804, 3.785, -7.612], [5.817, 3.346, -7.508], [3.818, 3.829, -6.198], [3.648, -0.035, -6.079], [0.029, 3.833, -6.088], [0.208, 0.074, -6.111], [3.846, 5.77, -4.76], [3.846, 1.923, -4.76], [0.0, 5.77, -4.76], [0.0, 1.923, -4.76], [5.77, 1.923, -3.4], [5.77, 5.77, -3.4], [1.923, 1.923, -3.4], [1.923, 5.77, -3.4], [5.77, 3.846, -2.04], [5.77, 7.693, -2.04], [1.923, 3.846, -2.04], [1.923, 7.693, -2.04], [0.0, 0.0, -0.68], [0.0, 3.846, -0.68], [3.846, 0.0, -0.68], [3.846, 3.846, -0.68], [0.0, 1.923, 0.68], [0.0, 5.77, 0.68], [3.846, 1.923, 0.68], [3.846, 5.77, 0.68], [1.923, 5.77, 2.04], [1.923, 1.923, 2.04], [5.77, 5.77, 2.04], [5.77, 1.923, 2.04], [1.923, 7.693, 3.4], [1.923, 3.846, 3.4], [5.77, 7.693, 3.4], [5.77, 3.846, 3.4], [3.846, 3.846, 4.76], [3.846, 0.0, 4.76], [0.0, 3.846, 4.76], [0.0, 0.0, 4.76], [3.806, 5.781, 6.185], [3.914, 1.926, 6.155], [7.697, 5.746, 6.071], [7.605, 1.936, 6.108], [1.908, 1.893, 7.309], [1.841, 5.549, 7.528], [5.816, 5.735, 7.497], [5.797, 2.002, 7.683], [3.536, 0.162, 8.837], [3.619, 3.845, 8.699], [6.414, 7.636, 8.758], [6.256, 3.954, 9.028], [0.956, 6.892, 9.241], [1.703, 2.103, 9.551], [3.282, 5.94, 10.628], [7.32, 2.509, 10.632], [4.172, 1.778, 11.033], [6.242, 7.255, 11.082], [0.33, 5.533, 11.142], [2.521, 3.582, 11.211], [5.33, 4.378, 11.698], [1.449, 0.528, 11.739], [6.186, 1.555, 12.661], [4.252, 7.373, 12.569], [0.459, 3.553, 12.759], [2.291, 5.431, 12.847], [3.314, 2.548, 13.681], [7.119, 6.432, 13.677], [0.417, 1.593, 14.608], [6.175, 3.521, 14.612], [4.287, 5.464, 14.593], [2.357, 7.386, 14.625], [5.215, 0.65, 15.538], [1.366, 4.499, 15.589], [4.252, 3.528, 16.471], [0.396, 7.39, 16.483], [6.17, 5.47, 16.469], [2.33, 1.609, 16.49], [7.132, 2.573, 17.427], [3.286, 6.426, 17.43], [2.331, 3.53, 18.383], [6.167, 7.391, 18.363], [0.402, 5.456, 18.386], [4.246, 1.61, 18.394], [1.363, 0.644, 19.332], [5.194, 4.499, 19.268]]}, "structure_relaxed_in_r2scan": {"lattice_angstrom": [[7.693, 0.0, 0.0], [0.0, 7.693, 0.0], [2.24, 0.755, 33.612]], "species": ["Mo", "Mo", "Mo", "Mo", "Zr", "Zr", "Mo", "Mo", "Mo", "Mo", "Zr", "Zr", "Si", "Si", "Si", "Si", "Si", "Zr", "Si", "Si", "Zr", "Si", "Si", "Si", "Si", "Si", "Si", "Si", "Si", "Si", "Si", "Si", "Si", "Si", "Si", "Si", "Si", "Si", "Si", "Si", "Si", "Si", "Si", "Si", "Si", "Si", "Si", "Si", "Si", "Si", "Si", "Si", "Si", "Si", "Si", "Si", "Si", "Si", "Si", "Si", "Si", "Si", "Si", "Si", "Si", "Si", "Si", "Si", "Zr", "Zr", "Si", "Si", "Si", "Si", "Si", "Si", "Si", "Si", "Si", "Si", "Zr", "Zr", "Mo", "Mo", "Mo", "Mo", "Zr", "Zr", "Mo", "Mo", "Mo", "Mo", "Zr", "Zr", "Mo", "Mo", "Mo", "Mo", "Zr", "Zr", "Mo", "Mo", "Mo", "Mo", "Zr", "Zr"], "cartesian_positions_angstrom": [[3.928, 0.842, -13.374], [0.083, 4.708, -13.355], [5.853, 2.781, -13.367], [1.994, 6.632, -13.371], [4.846, 5.603, -12.498], [1.043, 1.813, -12.456], [3.866, 2.821, -11.514], [5.857, 0.89, -11.523], [2.035, 4.688, -11.53], [0.1, 6.618, -11.369], [6.856, 3.776, -10.483], [2.97, -0.061, -10.426], [5.664, 6.425, -10.141], [0.233, 0.982, -9.91], [1.892, 2.767, -9.864], [4.743, 1.888, -9.418], [1.373, 5.547, -9.276], [4.0, 4.63, -9.089], [4.638, 7.49, -8.172], [6.702, 1.086, -7.921], [6.96, 5.86, -7.789], [1.898, 7.537, -7.78], [1.811, 3.778, -7.65], [5.841, 3.303, -7.556], [3.863, 3.837, -6.216], [3.625, -0.036, -6.086], [0.05, 3.817, -6.099], [0.238, 0.077, -6.113], [3.846, 5.77, -4.76], [3.846, 1.923, -4.76], [0.0, 5.77, -4.76], [0.0, 1.923, -4.76], [5.77, 1.923, -3.4], [5.77, 5.77, -3.4], [1.923, 1.923, -3.4], [1.923, 5.77, -3.4], [5.77, 3.846, -2.04], [5.77, 7.693, -2.04], [1.923, 3.846, -2.04], [1.923, 7.693, -2.04], [0.0, 0.0, -0.68], [0.0, 3.846, -0.68], [3.846, 0.0, -0.68], [3.846, 3.846, -0.68], [0.0, 1.923, 0.68], [0.0, 5.77, 0.68], [3.846, 1.923, 0.68], [3.846, 5.77, 0.68], [1.923, 5.77, 2.04], [1.923, 1.923, 2.04], [5.77, 5.77, 2.04], [5.77, 1.923, 2.04], [1.923, 7.693, 3.4], [1.923, 3.846, 3.4], [5.77, 7.693, 3.4], [5.77, 3.846, 3.4], [3.846, 3.846, 4.76], [3.846, 0.0, 4.76], [0.0, 3.846, 4.76], [0.0, 0.0, 4.76], [3.804, 5.78, 6.186], [3.914, 1.933, 6.173], [7.721, 5.754, 6.08], [7.616, 1.932, 6.121], [1.905, 1.845, 7.337], [1.844, 5.532, 7.553], [5.834, 5.702, 7.486], [5.814, 1.956, 7.697], [3.448, 0.108, 8.836], [3.557, 3.8, 8.769], [6.367, 7.576, 8.794], [6.194, 3.919, 9.015], [0.896, 6.836, 9.308], [1.66, 2.068, 9.578], [3.236, 5.916, 10.651], [7.314, 2.571, 10.653], [4.138, 1.776, 11.039], [6.226, 7.21, 11.131], [0.282, 5.503, 11.186], [2.499, 3.573, 11.256], [5.272, 4.37, 11.693], [1.391, 0.476, 11.731], [6.176, 1.544, 12.665], [4.236, 7.358, 12.619], [0.416, 3.514, 12.803], [2.283, 5.431, 12.876], [3.29, 2.495, 13.689], [7.09, 6.4, 13.711], [0.381, 1.576, 14.639], [6.161, 3.484, 14.637], [4.258, 5.448, 14.634], [2.332, 7.364, 14.657], [5.197, 0.623, 15.518], [1.354, 4.467, 15.573], [4.236, 3.496, 16.479], [0.371, 7.354, 16.494], [6.162, 5.449, 16.478], [2.322, 1.591, 16.492], [7.121, 2.549, 17.438], [3.282, 6.402, 17.447], [2.326, 3.512, 18.387], [6.164, 7.363, 18.374], [0.39, 5.442, 18.383], [4.231, 1.599, 18.392], [1.356, 0.625, 19.357], [5.19, 4.476, 19.304]]}}, {"contact_face": "(111)", "contact_strains_percent": [1.3, -2.5], "area_angstrom2": 74.0, "formula": "Mo32Si78Zr22", "electron_barrier_eV": 0.4, "hole_barrier_eV": 0.72, "interface_energy_J_per_m2": 0.02, "depth_of_the_deepest_atom_whose_bonding_differs_from_the_bulks_angstrom": 5.5, "k_mesh": [6, 2, 1], "largest_force_eV_per_angstrom": 0.1, "relaxation_settled": true, "thickest_mixed_layer_angstrom": 2.4, "contact_atoms": 54, "contact_atoms_over_3.6_angstrom_from_the_semiconductors": 27, "structure_from_the_learned_potential": {"lattice_angstrom": [[3.846, 3.846, 0.0], [-11.539, 7.693, 0.0], [0.318, -0.71, 33.516]], "species": ["Zr", "Zr", "Zr", "Mo", "Mo", "Mo", "Zr", "Zr", "Zr", "Si", "Si", "Si", "Si", "Mo", "Mo", "Mo", "Mo", "Mo", "Si", "Si", "Si", "Zr", "Si", "Zr", "Si", "Si", "Si", "Si", "Si", "Si", "Si", "Si", "Si", "Si", "Si", "Si", "Si", "Si", "Si", "Si", "Si", "Si", "Si", "Si", "Si", "Si", "Si", "Si", "Si", "Si", "Si", "Si", "Si", "Si", "Si", "Si", "Si", "Si", "Si", "Si", "Si", "Si", "Si", "Si", "Si", "Si", "Si", "Si", "Si", "Si", "Si", "Si", "Si", "Si", "Si", "Si", "Si", "Si", "Si", "Si", "Si", "Si", "Si", "Si", "Si", "Si", "Si", "Zr", "Zr", "Si", "Si", "Si", "Si", "Si", "Si", "Si", "Zr", "Zr", "Zr", "Mo", "Mo", "Mo", "Zr", "Zr", "Zr", "Mo", "Mo", "Mo", "Mo", "Mo", "Mo", "Mo", "Mo", "Mo", "Zr", "Zr", "Zr", "Mo", "Mo", "Mo", "Zr", "Zr", "Zr", "Mo", "Mo", "Mo", "Mo", "Mo", "Mo", "Mo", "Mo", "Mo"], "cartesian_positions_angstrom": [[-3.366, 6.707, -13.587], [-2.027, 1.587, -13.38], [-8.567, 7.99, -13.306], [-6.417, 5.897, -13.016], [-1.182, 4.561, -12.89], [-0.027, -0.59, -12.721], [-5.549, 8.831, -12.404], [0.881, 2.445, -12.18], [-4.214, 3.707, -12.449], [-6.723, 4.301, -11.198], [0.385, 5.163, -11.006], [-2.588, 5.583, -11.116], [3.373, 1.633, -10.755], [-4.958, 6.384, -10.912], [1.453, -0.272, -10.304], [-1.52, 3.252, -10.524], [-7.611, 6.727, -10.477], [-1.124, 0.399, -10.383], [-5.878, 8.691, -9.7], [0.97, 2.113, -9.458], [-1.371, 5.408, -8.963], [-7.394, 3.485, -8.776], [-2.495, 1.786, -8.671], [-4.085, 4.053, -9.221], [-6.059, 6.137, -8.569], [-9.673, 7.114, -7.677], [1.892, 3.56, -7.671], [-1.773, 3.672, -7.465], [-5.814, 8.442, -7.318], [3.851, 3.776, -6.234], [-3.892, 7.715, -6.045], [-7.792, 7.691, -6.198], [0.108, 3.816, -6.118], [-3.684, 3.875, -6.091], [-5.702, 4.418, -7.035], [0.0, 1.923, -4.76], [-7.693, 5.77, -4.76], [-7.693, 9.616, -4.76], [0.0, 5.77, -4.76], [-3.846, 5.77, -4.76], [-5.77, 9.616, -3.4], [-1.923, 5.77, -3.4], [-5.77, 5.77, -3.4], [1.923, 1.923, -3.4], [-1.923, 1.923, -3.4], [-9.616, 7.693, -2.04], [-1.923, 7.693, -2.04], [-5.77, 7.693, -2.04], [1.923, 3.846, -2.04], [-1.923, 3.846, -2.04], [-3.846, 7.693, -0.68], [0.0, 3.846, -0.68], [-3.846, 3.846, -0.68], [-7.693, 7.693, -0.68], [3.846, 3.846, -0.68], [-7.693, 5.77, 0.68], [0.0, 5.77, 0.68], [-3.846, 5.77, 0.68], [-7.693, 9.616, 0.68], [0.0, 1.923, 0.68], [-1.923, 5.77, 2.04], [1.923, 1.923, 2.04], [-1.923, 1.923, 2.04], [-5.77, 5.77, 2.04], [-5.77, 9.616, 2.04], [-1.923, 7.693, 3.4], [1.923, 3.846, 3.4], [-1.923, 3.846, 3.4], [-5.77, 7.693, 3.4], [-9.616, 7.693, 3.4], [0.0, 3.846, 4.76], [-7.693, 7.693, 4.76], [3.846, 3.846, 4.76], [-3.846, 3.846, 4.76], [-3.846, 7.693, 4.76], [0.061, 5.718, 6.158], [-7.788, 9.676, 6.237], [0.032, 1.958, 6.18], [-3.769, 5.751, 6.022], [-7.809, 5.772, 6.082], [-1.924, 5.404, 7.453], [-5.774, 5.704, 7.139], [1.978, 5.251, 7.499], [-5.777, 9.963, 7.534], [1.732, 2.809, 7.756], [-5.696, 7.717, 8.45], [-1.548, 7.493, 8.267], [-8.014, 8.774, 9.028], [-4.24, 5.77, 9.342], [0.439, 4.17, 9.8], [-6.933, 6.42, 10.095], [-6.017, 10.711, 9.899], [-1.426, 2.295, 9.733], [-2.664, 7.885, 10.2], [-1.883, 4.721, 9.895], [-8.363, 11.263, 9.954], [-0.076, 6.825, 11.058], [-5.19, 8.286, 11.294], [1.115, 1.746, 11.003], [-8.3, 7.411, 11.834], [-2.954, 6.017, 11.796], [1.955, 4.706, 11.744], [-5.976, 5.309, 12.475], [-7.424, 10.285, 12.373], [-0.935, 3.813, 12.38], [-4.805, 9.721, 14.058], [-6.718, 7.805, 14.062], [-9.312, 8.395, 14.016], [-1.553, 6.454, 13.955], [-4.109, 7.158, 14.032], [-3.477, 4.52, 13.978], [-0.307, 1.293, 13.988], [1.609, 3.214, 13.999], [0.987, 5.784, 13.976], [-7.361, 10.314, 15.705], [-6.054, 5.2, 15.662], [-0.921, 3.862, 15.634], [-5.219, 8.195, 16.248], [-0.066, 6.86, 16.159], [1.206, 1.754, 16.239], [-8.225, 7.335, 16.836], [-3.055, 6.025, 16.72], [2.076, 4.726, 16.785], [-3.729, 8.606, 18.4], [-2.388, 3.414, 18.371], [-8.842, 9.867, 18.525], [-6.315, 9.254, 18.502], [-1.118, 7.933, 18.33], [0.174, 2.788, 18.449], [-5.657, 6.69, 18.381], [-0.463, 5.338, 18.374], [-6.916, 11.794, 18.511]]}, "structure_relaxed_in_r2scan": {"lattice_angstrom": [[3.846, 3.846, 0.0], [-11.539, 7.693, 0.0], [0.292, -0.686, 33.501]], "species": ["Zr", "Zr", "Zr", "Mo", "Mo", "Mo", "Zr", "Zr", "Zr", "Si", "Si", "Si", "Si", "Mo", "Mo", "Mo", "Mo", "Mo", "Si", "Si", "Si", "Zr", "Si", "Zr", "Si", "Si", "Si", "Si", "Si", "Si", "Si", "Si", "Si", "Si", "Si", "Si", "Si", "Si", "Si", "Si", "Si", "Si", "Si", "Si", "Si", "Si", "Si", "Si", "Si", "Si", "Si", "Si", "Si", "Si", "Si", "Si", "Si", "Si", "Si", "Si", "Si", "Si", "Si", "Si", "Si", "Si", "Si", "Si", "Si", "Si", "Si", "Si", "Si", "Si", "Si", "Si", "Si", "Si", "Si", "Si", "Si", "Si", "Si", "Si", "Si", "Si", "Si", "Zr", "Zr", "Si", "Si", "Si", "Si", "Si", "Si", "Si", "Zr", "Zr", "Zr", "Mo", "Mo", "Mo", "Zr", "Zr", "Zr", "Mo", "Mo", "Mo", "Mo", "Mo", "Mo", "Mo", "Mo", "Mo", "Zr", "Zr", "Zr", "Mo", "Mo", "Mo", "Zr", "Zr", "Zr", "Mo", "Mo", "Mo", "Mo", "Mo", "Mo", "Mo", "Mo", "Mo"], "cartesian_positions_angstrom": [[-3.383, 6.707, -13.572], [-2.023, 1.585, -13.364], [-8.566, 8.009, -13.313], [-6.415, 5.88, -12.985], [-1.188, 4.575, -12.894], [-0.026, -0.542, -12.722], [-5.549, 8.887, -12.367], [0.895, 2.501, -12.183], [-4.214, 3.719, -12.458], [-6.718, 4.272, -11.137], [0.37, 5.216, -10.995], [-2.587, 5.567, -11.083], [3.374, 1.656, -10.78], [-4.951, 6.378, -10.936], [1.494, -0.251, -10.298], [-1.493, 3.209, -10.502], [-7.578, 6.836, -10.583], [-1.071, 0.424, -10.466], [-5.949, 8.694, -9.679], [1.006, 2.109, -9.456], [-1.375, 5.384, -8.944], [-7.444, 3.375, -8.744], [-2.466, 1.73, -8.661], [-4.088, 4.002, -9.251], [-6.106, 6.104, -8.643], [-9.664, 7.128, -7.684], [1.869, 3.531, -7.646], [-1.776, 3.618, -7.478], [-5.792, 8.48, -7.317], [3.858, 3.781, -6.232], [-3.858, 7.72, -6.032], [-7.773, 7.698, -6.205], [0.088, 3.804, -6.103], [-3.701, 3.872, -6.098], [-5.697, 4.45, -7.086], [0.0, 1.923, -4.76], [-7.693, 5.77, -4.76], [-7.693, 9.616, -4.76], [0.0, 5.77, -4.76], [-3.846, 5.77, -4.76], [-5.77, 9.616, -3.4], [-1.923, 5.77, -3.4], [-5.77, 5.77, -3.4], [1.923, 1.923, -3.4], [-1.923, 1.923, -3.4], [-9.616, 7.693, -2.04], [-1.923, 7.693, -2.04], [-5.77, 7.693, -2.04], [1.923, 3.846, -2.04], [-1.923, 3.846, -2.04], [-3.846, 7.693, -0.68], [0.0, 3.846, -0.68], [-3.846, 3.846, -0.68], [-7.693, 7.693, -0.68], [3.846, 3.846, -0.68], [-7.693, 5.77, 0.68], [0.0, 5.77, 0.68], [-3.846, 5.77, 0.68], [-7.693, 9.616, 0.68], [0.0, 1.923, 0.68], [-1.923, 5.77, 2.04], [1.923, 1.923, 2.04], [-1.923, 1.923, 2.04], [-5.77, 5.77, 2.04], [-5.77, 9.616, 2.04], [-1.923, 7.693, 3.4], [1.923, 3.846, 3.4], [-1.923, 3.846, 3.4], [-5.77, 7.693, 3.4], [-9.616, 7.693, 3.4], [0.0, 3.846, 4.76], [-7.693, 7.693, 4.76], [3.846, 3.846, 4.76], [-3.846, 3.846, 4.76], [-3.846, 7.693, 4.76], [0.056, 5.721, 6.16], [-7.763, 9.676, 6.229], [0.046, 1.972, 6.195], [-3.789, 5.756, 6.036], [-7.836, 5.774, 6.067], [-1.912, 5.278, 7.439], [-5.818, 5.654, 7.126], [1.982, 5.277, 7.496], [-5.773, 9.985, 7.551], [1.79, 2.834, 7.739], [-5.65, 7.718, 8.432], [-1.556, 7.405, 8.205], [-7.947, 8.777, 9.046], [-4.181, 5.733, 9.183], [0.412, 4.064, 9.767], [-6.926, 6.362, 10.031], [-6.029, 10.74, 9.866], [-1.417, 2.279, 9.735], [-2.683, 7.837, 10.123], [-1.847, 4.696, 9.887], [-8.35, 11.239, 9.946], [-0.073, 6.796, 11.114], [-5.202, 8.227, 11.243], [1.114, 1.698, 11.096], [-8.292, 7.318, 11.811], [-2.971, 5.987, 11.75], [1.931, 4.668, 11.725], [-5.983, 5.264, 12.414], [-7.419, 10.254, 12.358], [-0.945, 3.784, 12.408], [-4.803, 9.672, 14.016], [-6.731, 7.77, 14.016], [-9.316, 8.372, 13.989], [-1.562, 6.441, 13.951], [-4.124, 7.121, 13.985], [-3.5, 4.525, 13.96], [-0.317, 1.272, 13.999], [1.606, 3.205, 13.999], [0.974, 5.777, 13.971], [-7.373, 10.301, 15.684], [-6.066, 5.2, 15.634], [-0.936, 3.862, 15.641], [-5.233, 8.2, 16.22], [-0.083, 6.872, 16.163], [1.192, 1.751, 16.243], [-8.244, 7.334, 16.807], [-3.077, 6.04, 16.7], [2.056, 4.734, 16.776], [-3.754, 8.62, 18.394], [-2.421, 3.453, 18.384], [-8.864, 9.883, 18.496], [-6.332, 9.267, 18.479], [-1.152, 7.96, 18.338], [0.145, 2.812, 18.446], [-5.673, 6.714, 18.374], [-0.492, 5.374, 18.368], [-6.938, 11.807, 18.494]]}}], "notes_on_the_results": {"notes": ["the chemical potentials given are in the middle of the range that the two crystals allow; the search could add or remove atoms at those, as if from a reservoir, and the interface energy includes what that gained; had the two crystals been their only source, with pure elements left over, the same cells would give about 0.1 J/m², or less if those elements reacted in turn", "in all of its cells the two crystals have mixed, so the interface isn't abrupt: the barrier there is that of the mixed layer found, and not of the contact's own crystal and face, and the interface energy includes the heat of that reaction, as far as this thin cell and short search let it go"]}, "run_times": ["structure search with the learned potential PET-MAD, 2 runs (106 to 132 atoms): 679 to 744 s each on 16 vCPUs (AMD EPYC).", "r²SCAN relaxation in our DFT code, 2 runs (106 to 132 atoms): 72 to 160 s each on 16 vCPUs (AMD EPYC).", "r²SCAN single point in our DFT code (106 atoms): 299 s on 16 vCPUs (AMD EPYC).", "r²SCAN single point in our DFT code (132 atoms): 83 s on 16 vCPUs (AMD EPYC)."]}